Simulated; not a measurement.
{"formula": "KMoO(P2O7)", "space_group": "P2_1/c", "property": "refractive index and optical absorption", "method": {"name": "r²SCAN+U by independent particles, moved to HSE06's gap, without excitons, local fields, phonons or spin–orbit coupling", "program": "dft", "known_error": "We have no test on magnets, and in our tests on 54 other crystals with direct gaps over 1.2 eV, it missed the refractive index measured below the gap by 3% on average."}, "notes": ["In a magnet one shift for all transitions is crude, and those within an ion's own shell, which colour many such crystals, are missing.", "The onsets share the error of HSE06's gap. In our one test on a magnet of a 4d or 5d metal HSE06's gap was about 2 eV wider than the measured one, and in 44 magnetic insulators of 3d metals it missed by 0.7 eV on average.", "The remaining notes are on the crystal's structure and ground state.", "The gap in r²SCAN+U may be too narrow, but a U on Mo or W can also open a gap in a crystal that is really a metal.", "r²SCAN+U can choose the wrong magnetic order, or give one to a crystal that really has none.", "A U can give moments to a compound with one d electron that really has none, as it does the metal SrVO₃, and VO₂, whose ions really pair."], "caution": "Some of these results are doubtful; see the notes after them.", "structure": {"cell": {"a": 5.087, "b": 11.756, "c": 12.546, "beta": 112.85}, "sites": [["K", "4e", 0.1743, 0.1325, 0.449], ["Mo", "4e", 0.4064, 0.1191, 0.1669], ["P", "4e", 0.1118, 0.0638, 0.865], ["P", "4e", 0.1168, 0.6936, 0.8516], ["O", "4e", 0.0418, 0.2116, 0.1147], ["O", "4e", 0.0693, 0.1749, 0.7854], ["O", "4e", 0.1451, 0.5868, 0.9179], ["O", "4e", 0.1864, 0.5289, 0.6457], ["O", "4e", 0.2417, 0.5283, 0.3155], ["O", "4e", 0.2989, 0.1052, 0.9833], ["O", "4e", 0.407, 0.7369, 0.8571], ["O", "4e", 0.4904, 0.133, 0.3094]], "relaxed_in": "r²SCAN+U (U = 2.7 eV on Mo)", "starting_structure": "a measured one from the Crystallography Open Database"}, "values": {"refractive_index_at_long_wavelengths": 1.73, "electronic_permittivity": 2.99, "refractive_index_at_589_nm": 1.76, "refractive_index_at_589_nm_by_polarisation": {"along b": 1.72, "nearly perpendicular to the bc plane": 1.73, "at 7° from c": 1.84}, "birefringence_at_long_wavelengths": 0.102, "birefringence_at_589_nm": 0.113, "abbe_number": 29, "onset_of_direct_absorption_at_1_per_μm_eV": 3.4, "onset_above_band_gap_eV": 0.18, "onset_of_direct_absorption_at_10_per_μm_eV": 4.81, "direct_absorption_at_589_nm_per_μm": 0, "efficiency_of_an_ideal_solar_cell_0.5_μm_thick_by_direct_absorption_percent": 0.8}, "ground_state": {"method": "r²SCAN+U", "program": "dft", "energy_above_hull_meV_per_atom": 0, "magnetic_order": "antiferromagnetic"}, "notes_on_the_results": {"notes": ["Every transition is moved up by 0.57 eV, which makes the least direct gap 3.25 eV, as in HSE06. The band gap in HSE06 is 3.23 eV, and without phonons nothing is absorbed between the two.", "The transition across r²SCAN+U's least direct gap is forbidden or nearly so: its Kane energy 2|p|²/m is under 0.01 eV. The first transition at that point whose mean Kane energy is 1 eV or more lies 1.98 eV higher.", "Some polarisation reaches 1 per μm at 3.35 eV, but from 3.52 to 3.86 eV none does, and only at 4.50 eV do they all. The first polarisation lies at 24° from c and the last at 52° from a, 85° apart. In between, the strongest absorption falls back to 0.00 per μm, at 3.70 eV.", "Up to 10 eV, the mean ε₂, smoothed by 0.1 eV, has peaks of 0.26 at 4.0 eV, 1.9 at 5.4 eV, 2.4 at 7.0 eV and 1.9 at 8.7 eV.", "A weaker band lies below the main absorption, and the onset at 1 per μm may be either's.", "HSE06 can hold up moments and open a false gap in a compound of a 4d or 5d metal that is really a metal, as many ruthenates and molybdates are."]}, "run_times": {"this_property": ["HSE06 single point with band energies (96 atoms, 4 k-points, bands at 2 k-points, spin-polarised): 1.7 min on 32 vCPUs (AMD EPYC).", "r²SCAN+U single point with independent-particle optics (96 atoms, 36 k-points, 655 bands, k·p interpolation between the k-points, spin-polarised): 7.9 min on 16 vCPUs (AMD EPYC).", "r²SCAN+U single point with independent-particle optics (96 atoms, 36 k-points, 1 k-point for the optics, 190 empty bands, spin-polarised): 9.2 min on 16 vCPUs (AMD EPYC).", "Together these used 5.5 vCPU-hours."]}}